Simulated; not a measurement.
{"formula": "V2SiO4", "space_group": "Fd-3m", "property": "effective masses", "method": {"name": "r²SCAN+U without spin–orbit coupling or phonons, as the bare bands' conductivity masses, averaged over each edge's carriers at 300 K", "program": "The DFT code and BoltzTraP2 26.3.1"}, "notes": ["The distance to the next band is the least at one k-point, among the states within 0.1 eV of the edge.", "The masses are averaged over magnetic domains.", "The moments are held in their order, which a real crystal may have lost at 300 K. Another order, even of nearly the same energy, can halve or double a heavy mass.", "These masses can depend strongly on the U, and with the same U two codes differed by a quarter in one of our tests. Real carriers in such a crystal may hop as small polarons, which are left out.", "The remaining notes are on the crystal's structure and ground state.", "In our tests on oxides, the gap in r²SCAN with a U missed measured ones by 0.5 eV on average, and was about as often too wide as too narrow.", "r²SCAN+U can choose the wrong magnetic order, or give one to a crystal that really has none."], "caution": "Some of these results are doubtful; see the notes after them.", "values": {"electron_mass_mₑ": 1.4, "electron_density_of_states_mass_mₑ": 1.4, "effective_density_of_conduction_states_at_300_K_per_cm3": 4.1e+19, "distance_to_the_next_conduction_band_of_its_spin_eV": 0.33, "hole_mass_mₑ": 4.9, "hole_density_of_states_mass_mₑ": 7.6, "effective_density_of_valence_states_at_300_K_per_cm3": 5.3e+20, "distance_to_the_next_valence_band_of_its_spin_eV": 0.07}, "structure": {"origin_choice": 2, "cell": {"a": 8.24}, "sites": [["V", "16c", 0, 0, 0], ["Si", "8b", 0.375, 0.375, 0.375], ["O", "32e", 0.2596, 0.2596, 0.2596]], "relaxed_in": "r²SCAN+U (U = 1 eV on V)", "starting_structure": "a calculated one from the Materials Project"}, "ground_state": {"method": "r²SCAN+U", "program": "dft", "energy_above_hull_meV_per_atom": 0, "magnetic_order": "antiferromagnetic"}, "notes_on_the_results": {"notes": ["The magnetic cell is twice as large as the crystal's primitive cell. That folds the bands, so the next band can be the same one, brought from another wavevector.", "The remaining notes are on the crystal's structure and ground state.", "The crystal's relaxation began in space group Imma with 14 atoms in the primitive cell, and ended within 0.03 Å of the higher symmetry of space group Fd-3m.", "In its magnetic order, a distortion shifts atoms by up to 0.04 Å, which is averaged out in the structure that is given."], "on_the_method": {"known_error": "We have no test on magnets or on bands as narrow as its holes', whose masses depend strongly on the functional and the U, and whose real carriers often hop as small polarons."}}, "run_times": {"this_property": ["r²SCAN+U single point with band energies, 5 runs (28 atoms, 150 k-points, spin-polarised): from 36 s (bands at 45 k-points) to 1.8 min (bands at 320 k-points) on 16 vCPUs (AMD EPYC), summing to 6.8 min.", "BoltzTraP2, band interpolation and Boltzmann transport (28 atoms, 20 bands, 523 irreducible k-points): 9 s on 4 vCPUs (AMD EPYC).", "Together these used 1.8 vCPU-hours."]}}